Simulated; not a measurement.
{"material": "amorphous Si₉₅Zr₅ oxynitride with 80% N", "family": "silicate glasses and oxynitrides", "design": {"base": "Si", "second": "Zr", "second_percent": 5, "third": null, "third_percent": 0, "fourth": null, "fourth_percent": 0, "nitrogen": 80}, "nominal_atomic_percent": {"N": 47.06, "O": 11.76, "Si": 39.12, "Zr": 2.06}, "method": "One cell of this glass, which learned potentials quenched from the melt and DFT then relaxed. One cell's values scatter about the glass's. Springs kept the hot anions from pairing. So fast a quench leaves more disorder than a real glass has, and the composition may really crystallise or unmix. VASP then calculated the cells in r²SCAN+rVV10 at one k-point, without spin. A cell counts as relaxed if no force is over 0.15 eV/Å. A learned potential proposes how the ions follow a strain or a field, and directions in which it slides are pinned. That can leave one cell's modulus a fifth too high. The moduli are Voigt's averages, an upper bound. Neighbours are counted within 1.32 times the cation's usual distance to its three nearest anions, and their means are over the cations. The mean bond length averages each kind of bond's median. The formation energy is from the elements' crystals and molecules, whose runs had their own cutoff and k-meshes, with no correction. The electrons' responses are plain r²SCAN's. The spectrum is of independent electrons on a finer mesh, with the empty bands raised by HSE06's shift. Tauc's line is fitted where α is 30,000 to 200,000 per cm, and no gap is given where it ends well below the cells' lowest transitions. The index is at 633 nm, from ε∞ in a finite field, with that spectrum's dispersion.", "check_against_measurements": {"summary": "Against measurements on dense films and bulk glasses of oxides and oxynitrides, this method's mean error, and its root-mean-square error in a change, were: density 1% low and 5% (45 cases); Young's modulus 18% low and 21% (29 cases); index 1% high and 3% (34 cases); dielectric constant κ 3% low and 37% (76 cases); Tauc gap 13% low and 23% (31 cases, and 1 with no value). Over amorphous materials of all sorts, they were 1% high and 2% for 50 bond lengths, and 1% high and 13% for 53 coordination numbers. No formation energy or thermal conductivity was compared.", "properties": {"density": {"bar": "met", "least_change_taken_as_resolved": "12%"}, "Young's modulus": {"bar": "missed, with an error in a change of 21% (23% among films), against a bar of 11% and 64% for predicting no change", "least_change_taken_as_resolved": "26%"}, "refractive index": {"bar": "missed, with an error in a change of 4.1% among films, against a bar of 3.5% and 19% for predicting no change", "least_change_taken_as_resolved": "7%"}, "dielectric constant κ": {"bar": "missed, with an error in a change of 37% (45% among films), against a bar of 15% and 90% for predicting no change", "least_change_taken_as_resolved": "45%"}, "Tauc gap": {"bar": "missed, with an error in a change of 23%, against a bar of 9% and 39% for predicting no change", "least_change_taken_as_resolved": "26%"}, "mean bond length": {"bar": "missed, with an error in a change of 2.7% among films, against a bar of 2% and 22% for predicting no change", "least_change_taken_as_resolved": "4%"}, "mean coordination number": {"bar": "missed, with an error in a change of 13% (15% among films), against a bar of 10% and 69% for predicting no change", "least_change_taken_as_resolved": "17%"}}}, "atoms_in_the_cell": {"N": 48, "O": 12, "Si": 40, "Zr": 2}, "density_g_per_cm3": 3.001, "youngs_modulus_gpa": 199.247, "mean_coordination": 4.024, "mean_bond_length_angstrom": 1.749, "formation_energy_ev_per_atom": -1.405, "bulk_modulus_gpa": 138.326, "shear_modulus_gpa": 79.071, "failures": [], "structure_from_the_learned_potential": {"cubic_cell_side_angstrom": 10.635, "positions_angstrom": {"N": [[7.896, 4.503, 4.576], [4.848, 9.98, 10.448], [9.632, 7.918, 2.121], [9.837, 4.03, 10.37], [9.611, 7.229, 4.914], [3.25, 0.936, 9.202], [4.655, 2.574, 4.197], [4.003, 4.6, 10.227], [0.434, 1.549, 9.952], [0.271, 5.789, 8.31], [1.513, 1.732, 6.948], [0.419, 9.403, 4.006], [4.488, 3.367, 8.155], [5.103, 7.733, 1.252], [8.332, 1.318, 0.394], [6.522, 0.016, 4.707], [1.931, 1.721, 3.661], [5.231, 5.055, 5.753], [9.963, 3.302, 7.534], [8.381, 6.062, 9.369], [5.683, 1.63, 9.674], [7.819, 2.727, 2.947], [10.261, 2.104, 1.966], [9.319, 8.042, 7.677], [1.646, 3.521, 8.914], [6.948, 3.869, 10.237], [2.996, 5.598, 7.703], [8.037, 5.548, 1.658], [7.011, 7.922, 3.245], [7.689, 8.376, 0.533], [2.779, 9.472, 5.308], [7.918, 2.017, 5.966], [4.214, 7.585, 3.831], [5.672, 5.162, 2.995], [3.129, 4.864, 3.77], [3.94, 1.943, 1.428], [1.454, 7.513, 6.403], [8.64, 10.582, 2.998], [7.397, 4.278, 7.342], [4.162, 0.178, 3.716], [10.274, 10.018, 0.971], [5.368, 1.005, 6.703], [2.855, 6.409, 1.582], [7.335, 6.615, 6.569], [1.12, 4.596, 5.923], [10.236, 2.439, 4.815], [5.621, 5.855, 8.509], [1.411, 6.682, 3.938]], "O": [[9.402, 10.189, 9.168], [0.592, 4.216, 3.235], [2.828, 9.052, 2.273], [6.222, 10.182, 1.97], [2.715, 8.547, 10.346], [4.324, 7.531, 6.611], [10.348, 7.735, 10.128], [3.079, 9.276, 7.952], [1.592, 3.525, 0.965], [7.974, 1.884, 8.559], [10.43, 10.3, 6.64], [7.812, 10.093, 7.096]], "Si": [[4.551, 6.005, 7.097], [7.262, 5.824, 8.12], [4.67, 4.321, 4.305], [0.529, 2.583, 3.338], [3.463, 9.69, 9.443], [5.081, 1.012, 4.899], [9.813, 0.491, 10.413], [1.439, 5.931, 7.053], [2.931, 8.388, 6.589], [5.451, 4.337, 9.377], [8.5, 2.84, 4.583], [8.075, 7.312, 2.003], [0.522, 7.837, 4.806], [0.035, 4.182, 8.833], [8.33, 4.899, 0.026], [1.445, 5.025, 4.323], [8.336, 2.902, 7.373], [7.334, 4.49, 2.906], [6.951, 5.051, 5.865], [9.796, 6.939, 8.867], [7.041, 0.563, 6.232], [0.218, 2.833, 0.52], [10.02, 9.525, 2.68], [7.258, 2.154, 9.987], [8.769, 7.357, 6.238], [5.528, 7.073, 2.847], [3.134, 4.273, 8.757], [2.929, 6.565, 3.264], [4.447, 1.071, 0.089], [8.644, 1.471, 2.086], [7.097, 9.833, 3.312], [1.651, 1.786, 8.685], [4.769, 1.702, 8.178], [9.321, 9.743, 7.621], [9.449, 8.584, 0.524], [3.546, 1.62, 3.055], [0.476, 2.998, 6.304], [3.517, 9.241, 3.774], [3.357, 7.961, 1.104], [6.06, 9.069, 0.746]], "Zr": [[1.228, 0.261, 5.299], [3.272, 4.343, 1.401]]}}, "structure_relaxed_by_dft": {"cubic_cell_side_angstrom": 10.629, "positions_angstrom": {"N": [[7.88, 4.5, 4.567], [4.85, 9.966, 10.433], [9.634, 7.917, 2.125], [9.828, 4.031, 10.367], [9.588, 7.247, 4.9], [3.243, 0.928, 9.2], [4.639, 2.572, 4.199], [3.998, 4.582, 10.226], [0.433, 1.555, 9.952], [0.265, 5.783, 8.302], [1.526, 1.744, 6.938], [0.431, 9.408, 4.009], [4.482, 3.36, 8.145], [5.105, 7.728, 1.253], [8.332, 1.319, 0.39], [6.514, 0.007, 4.702], [1.928, 1.735, 3.665], [5.226, 5.067, 5.748], [9.954, 3.29, 7.533], [8.375, 6.067, 9.364], [5.676, 1.635, 9.675], [7.804, 2.719, 2.941], [10.254, 2.101, 1.967], [9.333, 8.04, 7.666], [1.639, 3.515, 8.913], [6.947, 3.866, 10.231], [2.994, 5.595, 7.701], [8.023, 5.54, 1.658], [7.005, 7.921, 3.24], [7.694, 8.366, 0.536], [2.792, 9.467, 5.309], [7.907, 2.015, 5.958], [4.206, 7.576, 3.827], [5.658, 5.148, 2.995], [3.114, 4.858, 3.775], [3.946, 1.946, 1.429], [1.453, 7.509, 6.392], [8.639, 10.575, 3.001], [7.397, 4.283, 7.335], [4.157, 0.176, 3.715], [10.274, 10.016, 0.974], [5.368, 0.993, 6.7], [2.865, 6.396, 1.58], [7.336, 6.616, 6.566], [1.109, 4.599, 5.92], [10.227, 2.435, 4.813], [5.615, 5.847, 8.506], [1.403, 6.681, 3.934]], "O": [[9.404, 10.177, 9.168], [0.561, 4.222, 3.237], [2.835, 9.051, 2.258], [6.22, 10.174, 1.964], [2.715, 8.533, 10.336], [4.327, 7.533, 6.61], [10.352, 7.726, 10.126], [3.072, 9.27, 7.949], [1.595, 3.539, 0.976], [7.958, 1.881, 8.55], [10.452, 10.301, 6.646], [7.823, 10.081, 7.083]], "Si": [[4.55, 6.004, 7.101], [7.256, 5.828, 8.119], [4.656, 4.319, 4.31], [0.521, 2.588, 3.336], [3.456, 9.685, 9.439], [5.079, 1.006, 4.896], [9.812, 0.492, 10.41], [1.438, 5.929, 7.051], [2.928, 8.383, 6.585], [5.449, 4.325, 9.372], [8.489, 2.836, 4.578], [8.082, 7.302, 2.012], [0.515, 7.841, 4.801], [0.029, 4.178, 8.829], [8.326, 4.901, 0.023], [1.426, 5.028, 4.319], [8.325, 2.901, 7.365], [7.319, 4.481, 2.902], [6.947, 5.056, 5.86], [9.793, 6.936, 8.861], [7.04, 0.555, 6.225], [0.221, 2.841, 0.528], [10.027, 9.523, 2.68], [7.252, 2.149, 9.984], [8.751, 7.38, 6.228], [5.523, 7.066, 2.845], [3.124, 4.266, 8.753], [2.919, 6.555, 3.261], [4.448, 1.062, 0.093], [8.638, 1.463, 2.085], [7.098, 9.818, 3.307], [1.644, 1.785, 8.68], [4.765, 1.697, 8.176], [9.333, 9.738, 7.62], [9.454, 8.582, 0.525], [3.539, 1.616, 3.053], [0.471, 3.001, 6.299], [3.517, 9.23, 3.768], [3.359, 7.944, 1.099], [6.067, 9.054, 0.738]], "Zr": [[1.26, 0.274, 5.294], [3.296, 4.321, 1.408]]}}, "run_times": ["melt and quench on the learned potential PET-MAD-S 1.6 (with VASP's single points, to correct its pressure), 6 runs (102 atoms): 6,401 to 6,645 s each on 4 vCPUs (AMD EPYC).", "r²SCAN+rVV10 relaxation in VASP, 6 runs (102 atoms): 211 to 391 s each on 16 vCPUs (AMD EPYC, Intel Xeon).", "r²SCAN response to a field in VASP, 4 runs (102 atoms): 1,022 to 1,393 s each on 16 vCPUs (AMD EPYC).", "r²SCAN+rVV10 force constants in VASP, 4 runs (102 atoms): 564 to 772 s each on 16 vCPUs (AMD EPYC).", "r²SCAN+rVV10 elastic constants in VASP, 6 runs (102 atoms): 580 to 1,043 s each on 16 vCPUs (AMD EPYC).", "HSE06 levels in VASP, 4 runs (102 atoms): 99 to 181 s each on 16 vCPUs (AMD EPYC).", "r²SCAN optical spectrum in VASP, 4 runs (102 atoms): 572 to 1,270 s each on 16 vCPUs (AMD EPYC)."]}